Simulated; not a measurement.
{"material": "IrGe on Ga₂AsP(001)", "family": "semiconductors under one contact", "design": {"semiconductor": "Ga2AsP", "face": "(001)", "contact": "IrGe"}, "name": "IrGe on Ga₂AsP(001)", "semiconductor": "Ga2AsP", "semiconductor_face": "(001)", "contact": "IrGe", "contact_structure": "MnP type", "contact_space_group": "Pnma", "spin": "none, so any magnetic order is left out", "terminating_element": null, "segregated_element": null, "method": "Periodic cells of alternating semiconductor and contact, each with two interfaces and its own orientation of the contact, which takes the strain. The learned potential PET-MAD chose each cell's endings and arrangement. Our DFT code then relaxed all but the semiconductor's middle in r²SCAN (PAW, 480 eV). A barrier joins r²SCAN's Fermi level to the bulk's HSE06 band edges through the electrostatic potential in that middle, with spin–orbit coupling in the valence edge. It and the interface energy are means of the cell's two interfaces. The interface energy is against the bulk semiconductor and the strained contact, whose strain energy is the learned potential's, at the chemical potentials given, which are in the middle of any range that is left free, and against the pure element for any added atoms. That with no reservoir has each cell at the potentials that favour it least, of those that the two crystals allow with the difference between the two mixed elements held as given. A relaxation has settled once its forces are under 0.12 eV/Å and the next step promises under 0.03 eV, or once they are under 0.35 eV/Å and two steps have gained under 0.03 eV.", "check_against_measurements": {"summary": "The calculated electron barriers were compared with 84 published values, for cleanly laid metals and a few silicides on 16 semiconductors, and their difference between two semiconductors under one contact was 0.42 eV off (root mean square), or 0.38 eV without two partly finished cases. Diamond, SiC, GaN and ZnO were then set aside, as their barriers had been 0.6 to 1.2 eV off in separate checks of changing the contact, and on the other eleven it was 0.30 eV off, against 0.58 eV for predicting none, with barriers that were 0.16 eV too low on average, and nearly 0.4 eV on ZnS, ZnTe and CdTe. The difference between two contacts on one III–V crystal was worse than predicting none, and so was that between two nitrides or other such compounds on Si or Ge. On Ge, counting a later comparison, six of the seven contacts that were calculated under 0.35 eV measure 0.49 to 0.60. The ordered alloys, InAs, GaSb, AlSb, AlP, BP, BAs, BeTe, CdSe, the polar faces of CdS, compound contacts on any of these but Si and Ge, hole barriers, interface energies and the effect of changing the face are unchecked.", "properties": {"electron barrier": {"bar": "missed, with an error in a change of 0.42 eV, against a bar of 0.40 and 1.50 for predicting no change, once two partly finished cases are counted", "least_change_taken_as_resolved": "0.45 eV"}}, "failed": {"a barrier's change between two contacts on one III–V crystal": "an error in a change of 0.22 eV, against a bar of 0.40 and 0.17 for predicting no change", "a barrier's change between two nitrides or other such compounds on Si or Ge": "an error in a change of 0.36 eV, against a bar of 0.40 and 0.26 for predicting no change"}}, "notes": ["with one cell, the barrier is that of the arrangement found, and another search could give a different one", "arsenic's chemical potential is against its layers as r²SCAN relaxed them, which lie much further apart than in grey arsenic", "every interface is clean and at 0 K; the search lets the outer 3 to 4 Å of each crystal mix, which for a reactive metal can take up most or all of the contact, as that may be only 11 Å thick", "the search is short and can miss the lowest arrangement, and the barriers have no image lowering or band bending", "the k-mesh is shifted to leave out the zone's centre, so states at a band's very edge aren't sampled; a negative barrier means that the Fermi level lies in the band, and its size is rough", "VASP supplied the band edges' small steps from the k-mesh to the true extrema, and the spin–orbit shift", "the two mixed elements' chemical potentials differ as the energies of formation of GaAs and GaP do, or as nearly as the contact allows", "Ga₂AsP is an ordered crystal, which stands for the alloy with equal parts"], "caution": "Some of these results are doubtful; see the notes after them.", "electron_barrier_eV": 1.27, "hole_barrier_eV": 0.54, "hse06_band_gap_eV": 1.81, "interface_energy_J_per_m2": 1.05, "interface_energy_with_no_reservoir_J_per_m2": 1.27, "values_are": "means over the cells", "cells_without_a_result": 0, "barrier_standard_error_eV": 0.14, "barrier_standard_error_is": "from the 0.14 eV by which such a contact's cells usually scatter", "chemical_potentials_against_the_elements_eV": {"Ga": -0.44, "As": -0.44, "P": -0.59, "Ir": -0.33, "Ge": -0.33}, "cells": [{"contact_face": "(001)", "contact_strains_percent": [3.6, -0.2], "area_angstrom2": 61.8, "formula": "As20Ga43Ge23Ir24P20", "electron_barrier_eV": 1.27, "hole_barrier_eV": 0.54, "interface_energy_J_per_m2": 1.05, "k_mesh": [6, 2, 1], "largest_force_eV_per_angstrom": 0.116, "relaxation_settled": true, "thickest_mixed_layer_angstrom": 0.4, "contact_atoms": 47, "contact_atoms_over_3.6_angstrom_from_the_semiconductors": 27, "structure_from_the_learned_potential": {"lattice_angstrom": [[3.93, 3.931, 0.0], [-7.861, 7.861, 0.0], [5.193, -1.676, 41.317]], "species": ["Ge", "Ge", "Ge", "Ge", "Ge", "Ge", "Ir", "Ir", "Ir", "Ir", "Ir", "Ir", "Ge", "Ge", "Ge", "Ga", "Ga", "Ga", "Ir", "Ga", "P", "P", "P", "P", "Ga", "Ga", "Ga", "Ga", "As", "As", "As", "As", "Ga", "Ga", "Ga", "Ga", "P", "P", "P", "P", "Ga", "Ga", "Ga", "Ga", "As", "As", "As", "As", "Ga", "Ga", "Ga", "Ga", "P", "P", "P", "P", "Ga", "Ga", "Ga", "Ga", "As", "As", "As", "As", "Ga", "Ga", "Ga", "Ga", "P", "P", "P", "P", "Ga", "Ga", "Ga", "Ga", "As", "As", "As", "As", "Ga", "Ga", "Ga", "Ga", "P", "P", "P", "P", "Ga", "Ga", "Ga", "Ga", "As", "As", "As", "As", "Ga", "Ga", "Ga", "Ge", "Ge", "Ir", "Ir", "Ir", "Ir", "Ir", "Ge", "Ge", "Ge", "Ge", "Ge", "Ge", "Ir", "Ir", "Ir", "Ir", "Ir", "Ir", "Ge", "Ge", "Ge", "Ge", "Ge", "Ge", "Ir", "Ir", "Ir", "Ir", "Ir", "Ir"], "cartesian_positions_angstrom": [[2.327, 5.349, -18.528], [-0.238, 8.041, -18.54], [-2.962, 10.587, -18.442], [2.134, 2.486, -17.479], [-0.491, 5.071, -17.439], [-3.226, 7.754, -17.398], [-0.439, 2.572, -16.665], [-5.714, 7.91, -16.651], [-2.944, 5.21, -16.61], [-1.09, 7.213, -16.248], [1.576, 4.479, -16.191], [-3.711, 9.839, -15.958], [-2.678, 2.994, -15.658], [-5.046, 5.785, -15.63], [0.029, 0.45, -15.4], [-5.11, 8.705, -14.329], [0.709, 3.27, -14.25], [-2.003, 5.859, -14.24], [-1.332, 1.992, -13.982], [-2.418, 9.621, -13.623], [-1.849, 3.908, -12.716], [-2.054, 7.622, -12.531], [1.952, 4.247, -12.498], [-5.878, 7.663, -12.419], [-3.876, 3.888, -11.326], [-0.028, 4.086, -11.171], [-0.038, 0.034, -11.177], [-3.917, 7.726, -11.068], [0.013, 2.035, -9.784], [-3.939, 9.808, -9.771], [-3.935, 5.767, -9.714], [-0.0, 5.978, -9.707], [1.961, 1.972, -8.316], [-1.94, 1.983, -8.315], [-1.986, 9.8, -8.305], [-1.968, 5.893, -8.286], [-1.98, 7.854, -6.943], [-5.897, 7.856, -6.972], [1.97, 3.938, -6.967], [-1.955, 3.929, -6.945], [-3.93, 3.931, -5.61], [-3.93, 7.862, -5.61], [0.0, 0.0, -5.61], [0.0, 3.931, -5.61], [-3.93, 5.896, -4.171], [-3.93, 9.827, -4.171], [0.0, 1.965, -4.171], [0.0, 5.896, -4.171], [-1.965, 9.827, -2.731], [-5.896, 9.827, -2.731], [1.965, 5.896, -2.731], [-1.965, 5.896, -2.731], [-1.965, 7.862, -1.39], [-5.896, 7.862, -1.39], [1.965, 3.931, -1.39], [-1.965, 3.931, -1.39], [-3.93, 3.931, -0.048], [-3.93, 7.862, -0.048], [0.0, 0.0, -0.048], [0.0, 3.931, -0.048], [-3.93, 5.896, 1.39], [-3.93, 9.827, 1.39], [0.0, 1.965, 1.39], [0.0, 5.896, 1.39], [-1.965, 9.827, 2.83], [-5.896, 9.827, 2.83], [1.965, 5.896, 2.83], [-1.965, 5.896, 2.83], [-1.965, 7.862, 4.172], [-5.896, 7.862, 4.172], [1.965, 3.931, 4.172], [-1.965, 3.931, 4.172], [-3.93, 3.931, 5.513], [-3.93, 7.862, 5.513], [0.0, 0.0, 5.513], [0.0, 3.931, 5.513], [-3.927, 5.891, 6.946], [-3.948, 9.833, 6.938], [-0.016, 1.966, 6.966], [0.029, 5.892, 6.945], [-1.983, 9.827, 8.363], [-1.937, 5.876, 8.36], [1.96, 1.994, 8.394], [1.96, 5.89, 8.444], [-1.958, 7.839, 9.666], [-5.91, 7.873, 9.691], [-1.947, 3.953, 9.764], [1.951, 3.92, 9.811], [-3.928, 7.838, 10.997], [-3.948, 3.984, 11.044], [0.034, 0.048, 11.108], [-0.025, 3.848, 11.216], [-3.735, 9.78, 12.392], [0.06, 5.989, 12.505], [-4.22, 5.913, 12.53], [-0.093, 1.863, 12.769], [-2.081, 6.35, 13.548], [-5.706, 9.559, 13.711], [-2.3, 9.737, 14.484], [0.366, 6.896, 14.856], [2.928, 4.488, 15.038], [-3.667, 5.374, 15.241], [-6.514, 8.148, 15.602], [-1.897, 7.562, 15.724], [-4.466, 10.028, 15.916], [0.858, 4.934, 16.131], [-4.276, 7.543, 16.542], [-1.633, 5.037, 16.587], [0.943, 2.49, 16.662], [-4.523, 4.751, 17.559], [-7.228, 7.248, 17.831], [-1.959, 2.089, 17.914], [-3.075, 8.735, 18.402], [2.123, 3.551, 18.572], [-0.529, 6.218, 18.469], [-5.035, 6.795, 18.893], [0.201, 1.574, 18.942], [-2.473, 4.248, 18.889], [-5.13, 9.296, 19.738], [0.02, 4.126, 19.763], [-2.547, 6.745, 19.777], [-2.31, 9.549, 20.737], [2.909, 4.336, 20.842], [0.273, 6.974, 20.767], [-6.373, 8.155, 21.573], [-1.134, 2.916, 21.612], [-3.74, 5.502, 21.543], [-4.368, 10.095, 22.059], [0.802, 4.919, 22.085], [-1.8, 7.494, 22.092]]}, "structure_relaxed_in_r2scan": {"lattice_angstrom": [[3.93, 3.931, 0.0], [-7.861, 7.861, 0.0], [5.145, -1.725, 41.254]], "species": ["Ge", "Ge", "Ge", "Ge", "Ge", "Ge", "Ir", "Ir", "Ir", "Ir", "Ir", "Ir", "Ge", "Ge", "Ge", "Ga", "Ga", "Ga", "Ir", "Ga", "P", "P", "P", "P", "Ga", "Ga", "Ga", "Ga", "As", "As", "As", "As", "Ga", "Ga", "Ga", "Ga", "P", "P", "P", "P", "Ga", "Ga", "Ga", "Ga", "As", "As", "As", "As", "Ga", "Ga", "Ga", "Ga", "P", "P", "P", "P", "Ga", "Ga", "Ga", "Ga", "As", "As", "As", "As", "Ga", "Ga", "Ga", "Ga", "P", "P", "P", "P", "Ga", "Ga", "Ga", "Ga", "As", "As", "As", "As", "Ga", "Ga", "Ga", "Ga", "P", "P", "P", "P", "Ga", "Ga", "Ga", "Ga", "As", "As", "As", "As", "Ga", "Ga", "Ga", "Ge", "Ge", "Ir", "Ir", "Ir", "Ir", "Ir", "Ge", "Ge", "Ge", "Ge", "Ge", "Ge", "Ir", "Ir", "Ir", "Ir", "Ir", "Ir", "Ge", "Ge", "Ge", "Ge", "Ge", "Ge", "Ir", "Ir", "Ir", "Ir", "Ir", "Ir"], "cartesian_positions_angstrom": [[2.362, 5.371, -18.519], [-0.217, 8.081, -18.518], [-2.936, 10.602, -18.444], [2.197, 2.528, -17.469], [-0.469, 5.152, -17.425], [-3.181, 7.829, -17.402], [-0.444, 2.62, -16.647], [-5.679, 7.914, -16.667], [-2.928, 5.248, -16.569], [-1.1, 7.264, -16.195], [1.572, 4.498, -16.181], [-3.684, 9.86, -15.962], [-2.675, 3.039, -15.617], [-5.016, 5.854, -15.57], [0.085, 0.483, -15.425], [-5.169, 8.802, -14.325], [0.749, 3.168, -14.293], [-2.056, 5.869, -14.208], [-1.359, 1.968, -13.941], [-2.534, 9.612, -13.603], [-1.879, 3.919, -12.708], [-2.048, 7.622, -12.517], [1.94, 4.195, -12.509], [-5.878, 7.638, -12.432], [-3.878, 3.876, -11.318], [-0.038, 4.044, -11.173], [-0.021, 0.015, -11.185], [-3.929, 7.698, -11.077], [-0.007, 2.009, -9.779], [-3.942, 9.789, -9.777], [-3.941, 5.754, -9.703], [-0.005, 5.952, -9.71], [1.957, 1.957, -8.32], [-1.952, 1.967, -8.304], [-1.992, 9.794, -8.297], [-1.971, 5.885, -8.28], [-1.982, 7.848, -6.941], [-5.899, 7.851, -6.97], [1.968, 3.924, -6.966], [-1.955, 3.921, -6.944], [-3.93, 3.931, -5.61], [-3.93, 7.862, -5.61], [0.0, 0.0, -5.61], [0.0, 3.931, -5.61], [-3.93, 5.896, -4.171], [-3.93, 9.827, -4.171], [0.0, 1.965, -4.171], [0.0, 5.896, -4.171], [-1.965, 9.827, -2.731], [-5.896, 9.827, -2.731], [1.965, 5.896, -2.731], [-1.965, 5.896, -2.731], [-1.965, 7.862, -1.39], [-5.896, 7.862, -1.39], [1.965, 3.931, -1.39], [-1.965, 3.931, -1.39], [-3.93, 3.931, -0.048], [-3.93, 7.862, -0.048], [0.0, 0.0, -0.048], [0.0, 3.931, -0.048], [-3.93, 5.896, 1.39], [-3.93, 9.827, 1.39], [0.0, 1.965, 1.39], [0.0, 5.896, 1.39], [-1.965, 9.827, 2.83], [-5.896, 9.827, 2.83], [1.965, 5.896, 2.83], [-1.965, 5.896, 2.83], [-1.965, 7.862, 4.172], [-5.896, 7.862, 4.172], [1.965, 3.931, 4.172], [-1.965, 3.931, 4.172], [-3.93, 3.931, 5.513], [-3.93, 7.862, 5.513], [0.0, 0.0, 5.513], [0.0, 3.931, 5.513], [-3.928, 5.891, 6.95], [-3.943, 9.833, 6.946], [-0.011, 1.964, 6.969], [0.032, 5.891, 6.95], [-1.978, 9.829, 8.374], [-1.937, 5.873, 8.359], [1.962, 1.981, 8.401], [1.966, 5.879, 8.449], [-1.956, 7.834, 9.667], [-5.898, 7.869, 9.713], [-1.942, 3.947, 9.76], [1.96, 3.904, 9.82], [-3.909, 7.818, 11.01], [-3.948, 3.98, 11.03], [0.04, 0.027, 11.121], [-0.025, 3.862, 11.198], [-3.742, 9.757, 12.427], [0.04, 5.986, 12.492], [-4.229, 5.894, 12.523], [-0.101, 1.871, 12.737], [-2.092, 6.394, 13.56], [-5.742, 9.59, 13.742], [-2.293, 9.73, 14.512], [0.372, 6.896, 14.839], [2.916, 4.523, 14.963], [-3.685, 5.384, 15.22], [-6.515, 8.143, 15.636], [-1.896, 7.551, 15.739], [-4.481, 10.07, 15.92], [0.848, 4.923, 16.113], [-4.249, 7.58, 16.541], [-1.656, 5.01, 16.586], [0.918, 2.488, 16.671], [-4.526, 4.781, 17.562], [-7.228, 7.237, 17.871], [-1.92, 2.125, 17.847], [-3.06, 8.745, 18.398], [2.108, 3.586, 18.547], [-0.517, 6.245, 18.424], [-5.017, 6.811, 18.916], [0.21, 1.575, 18.932], [-2.467, 4.255, 18.882], [-5.127, 9.324, 19.701], [0.002, 4.146, 19.727], [-2.52, 6.737, 19.744], [-2.326, 9.542, 20.738], [2.913, 4.321, 20.835], [0.263, 6.978, 20.748], [-6.359, 8.18, 21.551], [-1.132, 2.897, 21.542], [-3.733, 5.51, 21.483], [-4.366, 10.108, 22.048], [0.804, 4.909, 22.044], [-1.795, 7.49, 22.071]]}}], "notes_on_the_results": {"notes": ["the search could add or remove atoms at the chemical potentials given, as if from a reservoir, and the interface energy includes what that gained; had the two crystals been their only source, with pure elements left over or the alloy's proportions shifted, the same cells would give 1.27 J/m², or less if those elements reacted in turn", "along (001) this ordered alloy is a stack of pure planes, and the search tried only three of each face's four endings, so which parent compound's layer meets the contact, and a surplus of up to a plane, may come from that limit or from only a slight preference"]}, "run_times": ["structure search with the learned potential PET-MAD, 2 runs (130 to 196 atoms): 589 to 1,159 s each on 16 vCPUs (AMD EPYC).", "r²SCAN relaxation in our DFT code (130 atoms): 145 s on 16 vCPUs (Intel Xeon).", "r²SCAN single point in our DFT code (130 atoms): 872 s on 16 vCPUs (Intel Xeon)."]}